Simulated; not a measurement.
{"formula": "GdCmV2O8", "space_group": "I-4m2", "property": "band gap", "method": {"name": "HSE06, without phonons or spin–orbit coupling, but for the values that name the coupling", "program": "dft", "known_error": "We have no test on such magnets, and in our tests on four magnetic dioxides of actinides HSE06 missed the measured gap by 0.3 eV on average."}, "notes": ["That is with the moments along c, and is only an estimate, since a magnet's band edges may be other states in the two methods.", "The remaining notes are on the crystal's structure and ground state.", "Nearly all the compounds of Cm from which the hull is built are copies of like elements' compounds, so a missing competing phase is likelier than usual.", "r²SCAN can choose the wrong magnetic order, or give one to a crystal that really has none."], "values": {"band_gap_eV": 4.12, "gap_type": "direct", "valence_top_at": "Γ", "conduction_bottom_at": "Γ", "least_direct_gap_eV": 4.12, "band_gap_with_spin_orbit_eV": 3.37}, "structure": {"cell": {"a": 7.259, "c": 6.375}, "sites": [["Gd", "2a", 0, 0, 0], ["Cm", "2c", 0, 0.5, 0.25], ["V", "2b", 0, 0, 0.5], ["V", "2d", 0, 0.5, 0.75], ["O", "8i", 0.1804, 0, 0.6722], ["O", "8i", 0.3169, 0, 0.0811]], "relaxed_in": "r²SCAN", "starting_structure": "a guess, made by putting other elements into another crystal's structure, with its cell estimated from like compounds, by learned potentials and a fit to DFT's volumes"}, "ground_state": {"method": "r²SCAN", "program": "dft", "energy_above_hull_meV_per_atom": 1, "band_gap_eV": 2.58, "band_gap_with_spin_orbit_eV": 1.83, "magnetic_order": "ferrimagnetic"}, "notes_on_the_results": {"notes": ["Both edges belong to the spin of the negative moments.", "The gap with spin–orbit coupling is HSE06's, less the 0.75 eV that the coupling takes from the gap in r²SCAN on this structure."]}, "run_times": {"this_property": ["HSE06 single point with band energies (12 atoms, 45 k-points, bands at 4 k-points, spin-polarised): 71 s on 16 vCPUs (AMD EPYC)."]}}